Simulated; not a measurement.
{"formula": "Sr3Ni", "space_group": "Pnma", "property": "electric field gradients and quadrupole couplings", "method": {"name": "r²SCAN", "program": "our DFT code", "known_error": "In our tests on 74 crystals, 83 quadrupole couplings of various elements lay typically 10% from the measured ones, and within 25% four times in five, though small ones can be far off."}, "notes": ["The gradients are for atoms at rest. Vzz is the tensor's principal value of largest size. A coupling is the size of eQVzz/h, for the isotope's tabulated quadrupole moment Q (Stone, IAEA, INDC(NDS)-0833, 2021). A site's number counts its element's sites in the structure's order.", "The gradient at Ni is less sure than the known error says. In our repeats of gradients over 0.3 × 10²¹ V/m² that passed our other checks, our DFT code's and VASP's sizes differed by over a quarter at 17 of 48 sites of Ni and 12 of 44 of Ir, against 4% of all others."], "caution": "Some of these results are doubtful; see the notes after them.", "structure": {"cell": {"a": 7.985, "b": 10.729, "c": 7.138}, "sites": [["Sr", "4c", 0.0536, 0.25, 0.1626], ["Sr", "8d", 0.1663, 0.0756, 0.6749], ["Ni", "4c", 0.3797, 0.25, 0.9543]], "relaxed_in": "r²SCAN", "starting_structure": "a guess, made by putting other elements into another crystal's structure, and relaxing or resizing it with learned potentials"}, "values": {"sites": {"Sr1": {"Vzz_1e21_V_per_m2": -3.99, "asymmetry": 0.42, "isotope": "87Sr", "quadrupole_coupling_size_MHz": 29.5, "highest_NQR_line_MHz": 4.84}, "Sr2": {"Vzz_1e21_V_per_m2": 2.38, "asymmetry": 0.81, "isotope": "87Sr", "quadrupole_coupling_size_MHz": 17.6, "highest_NQR_line_MHz": 2.77}, "Ni": {"Vzz_1e21_V_per_m2": -2.36, "asymmetry": 0.85, "Vzz_axis": "along b", "isotope": "61Ni", "quadrupole_coupling_size_MHz": 9.24, "highest_NQR_line_MHz": 5.15}}}, "ground_state": {"method": "r²SCAN", "program": "our DFT code", "energy_above_hull_meV_per_atom": 107, "magnetic_order": "none"}, "notes_on_the_results": {"notes": ["By Löwdin's projections, Ni's d orbitals hold 9.02 electrons, and dxy + dx²−y² − (dxz + dyz)/2 − dz² is −0.02, with z along the axis of Vzz. These counts move charge from anions to cations, so they compare only between sites with like neighbours, and to about 0.03 electron. A positive imbalance makes Vzz more positive, but uneven p orbitals, which aren't counted, often outweigh it.", "At Sr1 and Sr2, a coarser mesh of k-points may change the gradient by up to a quarter, or by 0.04 × 10²¹ V/m² where it is small.", "Where the asymmetry is near 1, Vzz's sign and axis say little."]}, "run_times": {"this_property": ["Our DFT code, r²SCAN single point with electric field gradients, 2 runs (16 atoms): 30 s (150 k-points) and 68 s (320 k-points) on 16 vCPUs (Intel Xeon).", "Our DFT code, r²SCAN single point (16 atoms, 150 k-points): 12 s on 16 vCPUs (AMD EPYC).", "Together these used 29 vCPU-minutes."]}}